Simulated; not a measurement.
{"formula": "Ca3Pt", "space_group": "Pnma", "property": "relaxed structure and formation energy", "method": {"name": "r²SCAN", "program": "our DFT code", "known_error": "On alloys and other crystals with few anions or none in our tests, it missed measured formation enthalpies by 0.05 eV per atom and volumes by 1.5% on average. Its competing phases and elements may have used any of our builds. Put on one zero, their energies agreed within 0.13 meV per atom in nine of ten, but about one magnetic run in fifty ended in another state."}, "notes": ["A learned potential took the relaxation's first steps, and DFT finished it. No distortion of lower symmetry was looked for, except any that an order of spins or orbitals brings, so the crystal may be unstable against one.", "The values with spin–orbit coupling rest on a further run, with no atom moved. All the others leave it out. In our tests on six compounds, our DFT code and VASP differed by 0.01 eV per atom on average in the coupling's effect on the formation energy.", "The hull is built from a list of measured and predicted phases of these elements, in the same method. Most of those were relaxed by a learned potential and then loosely by DFT, which in a few left the potential's cell as it was.", "In our tests the cohesive energies of 22 transition metals missed by 0.4 eV per atom on average, and a compound carries its elements' errors in proportion.", "The states at the Fermi level are averaged over about 0.1 eV.", "A label such as Ca1 counts that element's sites, in the structure's order.", "The formation energy is relative to fcc Ca and fcc Pt."], "values": {"formation_energy_eV_per_atom": -0.641, "energy_above_hull_meV_per_atom": 5, "cohesive_energy_eV_per_atom": 3.62, "band_gap_eV": 0.0, "states_at_fermi_level_per_eV_per_atom": 0.56, "unenhanced_sommerfeld_coefficient_mJ_per_K2_per_mol_of_atoms": 1.32, "density_g_per_cm3": 4.31, "volume_Å3_per_atom": 30.34, "magnetic_order": "none", "formation_energy_with_spin_orbit_eV_per_atom": -0.617, "band_gap_with_spin_orbit_eV": 0.0, "states_at_fermi_level_with_spin_orbit_per_eV_per_atom": 0.56, "dimensions_of_bonding": 3, "is_polar": false, "nearest_neighbours_Å": {"Ca–Pt": 2.85}, "neighbours": {"Ca1": "2 Pt at 2.85 and 2.94 Å (142° apart) and 6 Ca (2 at 3.64, 2 at 3.75 and 2 at 3.76 Å)", "Ca2": "3 Pt (1 at 2.96, 1 at 3.06 and 1 at 3.32 Å) and 7 Ca at 3.48 to 3.77 Å", "Pt": "8 Ca at 2.85 to 3.32 Å"}, "lowest_mixture_of_other_formulas": [{"formula": "Ca5Pt2", "space_group": "C2/c", "share_of_atoms": 0.7, "formation_energy_eV_per_atom": -0.738, "structure_is_from": "the Materials Project"}, {"formula": "Ca5Pt", "space_group": "Pnma", "share_of_atoms": 0.3, "formation_energy_eV_per_atom": -0.432, "structure_is_by_analogy": true}], "energy_above_that_mixture_meV_per_atom": 5}, "structure": {"cell": {"a": 7.723, "b": 9.502, "c": 6.616}, "sites": [["Ca", "4c", 0.0421, 0.25, 0.1448], ["Ca", "8d", 0.1673, 0.0666, 0.6639], ["Pt", "4c", 0.3745, 0.25, 0.9567]], "relaxed_in": "r²SCAN", "before_relaxation": {"source": "a calculated one from the Alexandria database", "space_group": "Pnma", "cell": {"a": 7.767, "b": 9.479, "c": 6.593}, "sites": [["Ca", "4c", 0.0395, 0.25, 0.1407], ["Ca", "8d", 0.1693, 0.0649, 0.6613], ["Pt", "4c", 0.375, 0.25, 0.9551]]}}, "notes_on_the_results": {"notes": ["Learned potentials relaxed some other structures of this formula and put them higher, and DFT didn't calculate them. The nearest are in space groups P6_3cm and P6_3/mmc, and are estimated to lie about 110 and 140 meV per atom higher.", "The relaxed crystal is itself among the listed phases, one built by analogy with a form of Ca₃Pd.", "No moments survive from a start with parallel spins."]}, "run_times": {"relaxation_and_ground_state": ["The learned potential PET-MAD, first guess at the structure, which DFT may not use (16 atoms): 15 s on 4 vCPUs (AMD EPYC).", "Our DFT code, r²SCAN single point, 2 runs (16 atoms): 31 s (72 k-points, light settings) and 86 s (24 k-points, spin-polarised) on 4 vCPUs (Intel Xeon).", "Our DFT code, r²SCAN single point, 2 runs (16 atoms): 10 s (72 k-points, spin-polarised, light settings) and 19 s (200 k-points) on 16 vCPUs.", "Our DFT code, r²SCAN relaxation (16 atoms, 80 k-points, 5 steps): 26 s on 16 vCPUs (Intel Xeon).", "Our DFT code, r²SCAN single point with band energies (16 atoms, 96 k-points, bands at 114 k-points): 33 s on 16 vCPUs (Intel Xeon).", "Our DFT code, r²SCAN single point with density of states (16 atoms, 54 k-points, 432-point k-mesh for the density of states): 36 s on 16 vCPUs (Intel Xeon).", "Our DFT code, r²SCAN+SOC single point with density of states (16 atoms, 54 k-points, 432-point k-mesh for the density of states): 91 s on 16 vCPUs (Intel Xeon).", "Together these used 66 vCPU-minutes."]}}